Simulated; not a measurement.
{"formula": "C7H8MnO7", "space_group": "P3_221", "property": "magnetocrystalline anisotropy and orbital moments", "method": {"name": "r²SCAN with spin–orbit coupling, in the projected form, by second variation, without the spins' canting", "program": "dft", "known_error": "On insulators with first-row d³ or high-spin d⁵ ions in our tests, it missed the measured anisotropy by up to 0.35 meV per magnetic atom. On eight of those in the DFT code, second variation missed by up to 0.13 meV, which was half of that crystal's measured value, and gave the wrong sign for one with a tiny anisotropy. r²SCAN has no unique form for spins that can tilt. On 60 random magnets with small cells, in the DFT code but with older PAW data and coarser k-meshes, the spin–orbit part in its multicollinear form, which we trust less, differed from the projected form's by a median of 21%, and had the other sign for 6."}, "notes": ["These values belong to the calculated collinear order, which may well not be the real one, and another order would have others.", "The anisotropy is for 0 K, and includes the dipolar energy.", "The remaining notes are on the crystal's structure and ground state.", "Without a U, the gap in r²SCAN+rVV10 of a compound with moments on an open d shell can be several times too narrow.", "r²SCAN+rVV10 can choose the wrong magnetic order, or give one to a crystal that really has none."], "caution": "Some of these results are doubtful; see the notes after them.", "values": {"anisotropy_constant_MJ_per_m3": -0.038, "anisotropy_energy_meV_per_magnetic_atom": -0.06, "easy_plane_at_right_angles_to": "c", "direction_is_clear_of_the_known_error": false}, "structure": {"cell": {"a": 9.017, "c": 10.733}, "sites": [["Mn", "3a", 0.0305, 0, "2/3"], ["H", "6c", 0.0734, 0.4736, 0.6394], ["H", "6c", 0.128, 0.7492, 0.5506], ["H", "6c", 0.1835, 0.7967, 0.3609], ["H", "6c", 0.3024, 0.736, 0.4178], ["C", "3b", 0.2587, 0, "1/6"], ["C", "3b", 0.4221, 0, "1/6"], ["C", "3b", 0.7297, 0, "1/6"], ["C", "6c", 0.0411, 0.5185, 0.7233], ["C", "6c", 0.0448, 0.6741, 0.725], ["O", "3b", 0.8765, 0, "1/6"], ["O", "6c", 0.0551, 0.2196, 0.9295], ["O", "6c", 0.088, 0.7837, 0.6274], ["O", "6c", 0.1869, 0.7158, 0.421]], "relaxed_in": "r²SCAN+rVV10", "starting_structure": "a measured one from the Crystallography Open Database"}, "ground_state": {"method": "r²SCAN+rVV10", "program": "dft", "energy_above_hull_meV_per_atom": 163, "magnetic_order": "antiferromagnetic"}, "notes_on_the_results": {"notes": ["In the calculated order, spins are opposed in all of the Mn–Mn pairs at 3.61 Å. The real crystal's pattern can be another.", "Spin–orbit coupling is added to the collinear state by second variation. In r²SCAN the spin moments within atomic spheres are Mn ±4.10 μB. Without spin–orbit coupling, and on a rough k-mesh, the gap is about 2.4 eV.", "The spins come out lying in the plane at right angles to c. Along c they cost 0.060 meV per magnetic atom more, so K = −0.0383 MJ/m³. In our tests on insulators semilocal functionals have missed by as much as this K, so which direction is easiest is in some doubt.", "In meV per magnetic atom, the energy along a less that along c is made of +0.007 from spin–orbit coupling in second variation and −0.068 from the dipolar fields between the atoms (without a sample's shape). Half the change in each element's spin–orbit energy is Mn +0.010, H +0.000, C +0.000, O −0.002. That splits what two elements cause together equally between them, and would add up to the first part if second order were exact.", "Orbital moments projected on orthogonalised (Löwdin) atomic orbitals are all under 0.002 μB.", "The dipolar part is summed over the spin density of the run without spin–orbit coupling. It leaves out each atom's field on itself, taking an atom to be all the points that lie nearest to it. With touching spheres as the atoms, it would be −0.073 meV per magnetic atom, in place of −0.068.", "In its projected form, r²SCAN sees the spin density only along the direction that is being tested, so a tilt of the spins away from that direction has no exchange field. Symmetry lets the spins cant when they lie along some of these directions. The projected form leaves out the energy of that canting, which can exceed the whole anisotropy, and reverse its sign. Second variation in the multicollinear form, which includes canting but can also give an ion a false anisotropy, above all one of spin ½, would make the whole energy along a less that along c −0.044 meV per magnetic atom, in place of −0.060.", "The finest k-mesh has 72 points, with a smearing of 0.05 eV. The directions are compared by their free energies at that smearing. The PAW data and the cutoff, of 594 eV, are the defaults of the DFT code."]}, "run_times": {"this_property": ["r²SCAN single point (138 atoms, 9 k-points, spin-polarised): 28 s on 16 vCPUs (Intel Xeon).", "NumPy and SciPy, dipolar sum over the spin density: 2.0 min on 16 vCPUs (Intel Xeon).", "r²SCAN single point with force-theorem magnetic anisotropy, continued from the converged state, 3 runs (138 atoms, 9 k-points, spin-polarised): from 1.8 min to 6.0 min (72-point k-mesh for the non-self-consistent bands) on 16 vCPUs (Intel Xeon), summing to 12 min.", "Together these used 4.0 vCPU-hours."]}}